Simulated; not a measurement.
{"formula": "Ba2In", "space_group": "Pnma", "property": "relaxed structure and formation energy", "method": {"name": "r²SCAN", "program": "dft", "known_error": "On alloys and other crystals with few anions or none in our tests, it missed measured formation enthalpies by 0.05 eV per atom and volumes by 1.5% on average."}, "notes": ["A learned potential took the relaxation's first steps, and DFT finished it. No distortion of lower symmetry was looked for, except any that an order of spins or orbitals brings, so the crystal may be unstable against one.", "The hull is built from a list of measured and predicted phases of these elements, in the same method. Most of those were relaxed by a learned potential and then loosely by DFT, which in a few left the potential's cell as it was.", "The states at the Fermi level are averaged over about 0.1 eV.", "A label such as Ba1 counts that element's sites, in the structure's order.", "The formation energy is relative to bcc Ba and tetragonal In."], "caution": "Some of these results are doubtful; see the notes after them.", "values": {"formation_energy_eV_per_atom": -0.429, "energy_above_hull_meV_per_atom": 10, "cohesive_energy_eV_per_atom": 2.59, "band_gap_eV": 0.0, "states_at_fermi_level_per_eV_per_atom": 1.28, "unenhanced_sommerfeld_coefficient_mJ_per_K2_per_mol_of_atoms": 3.01, "density_g_per_cm3": 4.83, "volume_Å3_per_atom": 44.67, "magnetic_order": "ferromagnetic", "kind_of_order_is_decided_in_this_method": false, "net_moment_μB_per_formula_unit": 0.5, "dimensions_of_bonding": 3, "is_polar": false, "nearest_neighbours_Å": {"Ba–In": 3.55}, "neighbours": {"Ba1": "5 In (1 at 3.69, 2 at 3.76 and 2 at 4.23 Å) and 8 Ba at 4.08 to 4.41 Å", "Ba2": "4 In (1 at 3.55, 1 at 3.62 and 2 at 3.64 Å) and 8 Ba at 4.08 to 4.43 Å", "In": "9 Ba (7 at 3.55 to 3.76 and 2 at 4.23 Å)"}, "lowest_mixture_of_other_formulas": [{"formula": "Ba28In11", "space_group": "Imm2", "share_of_atoms": 0.765, "formation_energy_eV_per_atom": -0.395, "structure_is_by_analogy": true}, {"formula": "BaIn", "space_group": "Cmcm", "share_of_atoms": 0.235, "formation_energy_eV_per_atom": -0.579, "structure_is_from": "the Materials Project"}], "energy_above_that_mixture_meV_per_atom": 10}, "structure": {"cell": {"a": 8.241, "b": 5.926, "c": 10.975}, "sites": [["Ba", "4c", 0.0199, 0.25, 0.19], ["Ba", "4c", 0.1731, 0.25, 0.5752], ["In", "4c", 0.236, 0.25, 0.8955]], "relaxed_in": "r²SCAN", "before_relaxation": {"source": "a calculated one from the Materials Project", "space_group": "Pnma", "cell": {"a": 8.158, "b": 5.958, "c": 11.066}, "sites": [["Ba", "4c", 0.0225, 0.25, 0.1921], ["Ba", "4c", 0.1759, 0.25, 0.5747], ["In", "4c", 0.2297, 0.25, 0.8949]]}}, "notes_on_the_results": {"notes": ["Learned potentials relaxed some other structures of this formula and put them higher, and DFT didn't calculate them, so one may still be lower. The nearest is in space group P-62m, and is estimated to lie about 35 meV per atom higher.", "The relaxed crystal is itself among the listed phases, one from the Materials Project, and the Materials Project or the COD lists a sample in its space group.", "The magnetic order is undecided, since the lowest states are too close to rank with confidence. DFT often gives a metal weak moments that the real one lacks, so this one's may not be real."]}, "run_times": {"relaxation_and_ground_state": ["r²SCAN single point, 2 runs (12 atoms): 10 s (90 k-points, light settings) and 28 s (16 k-points, spin-polarised) on 4 vCPUs (AMD EPYC).", "r²SCAN single point, 12 runs (spin-polarised, light settings): from 15 s (12 atoms, 90 k-points) to 3.7 min (24 atoms, 48 k-points) on 16 vCPUs (AMD EPYC), summing to 19 min.", "r²SCAN relaxation, 3 runs (12 atoms): from 40 s (168 k-points, 5 steps) to 1.8 min (80 k-points, spin-polarised, 8 steps) on 16 vCPUs (AMD EPYC), summing to 3.5 min.", "r²SCAN single point with band energies (12 atoms, 168 k-points, bands at 84 k-points, spin-polarised): 51 s on 16 vCPUs (AMD EPYC).", "Together these used 6.3 vCPU-hours."]}}